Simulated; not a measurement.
{"formula": "Tl3AmSe3", "space_group": "P2_1/m", "property": "plasma frequency and Fermi velocity", "method": {"name": "r²SCAN+rVV10", "program": "The DFT code and BoltzTraP2 26.3.1", "known_error": "In our tests on 28 metals, its plasma frequencies missed the measured ones by 13% in the median and were mostly too high, most of all in the magnets Fe and FeSn, at 1.7 and 2.6 times the measured."}, "notes": ["BoltzTraP2 interpolated the bands from 360 irreducible k-points. The sums over the Fermi surface are at 300 K, without spin–orbit coupling. The plasma frequency is Drude's, unscreened. All electrons are taken to have one mean free path λ, which isn't calculated. Correlations that make electrons heavier are left out.", "In reality an actinide's 5f bands are much changed by spin–orbit coupling and by correlation, which are left out, so these figures are only a rough guide wherever those bands reach the Fermi level.", "These are the figures of the magnetic order that is given, and can change much with that order.", "The remaining notes are on the crystal's structure and ground state.", "Nearly all the compounds of Am from which the hull is built are copies of like elements' compounds, so a missing competing phase is likelier than usual.", "A partly filled 5f shell has several states in r²SCAN, and a calculation can end in one that is up to 0.1 eV per atom above the lowest, with another gap and another ranking of the magnetic orders. In our tests against measurement, r²SCAN bound trivalent americium too weakly, by about 0.8 eV for each Am atom, and tetravalent by 0.4. So it can make americium divalent where it really isn't.", "The ground state's moments on americium are the spins alone, without the orbital moments that spin–orbit coupling brings. In trivalent americium, the usual kind, the orbital moment cancels the spin, so americium may really have no moment.", "r²SCAN puts the filled 5f levels of americium too high and the empty ones too low, which can close a gap, and then makes its magnetic order unreliable.", "r²SCAN+rVV10 can give a metal moments that are too large, or that the real one lacks, and can choose the wrong order."], "caution": "Some of these results are doubtful; see the notes after them.", "structure": {"cell": {"a": 8.762, "b": 4.276, "c": 12.159, "beta": 98.86}, "sites": [["Tl", "2e", 0.1005, 0.25, 0.3496], ["Tl", "2e", 0.1867, 0.25, 0.8539], ["Tl", "2e", 0.6753, 0.25, 0.887], ["Am", "2e", 0.61, 0.25, 0.3824], ["Se", "2e", 0.1643, 0.25, 0.6028], ["Se", "2e", 0.5705, 0.25, 0.1422], ["Se", "2e", 0.6172, 0.25, 0.6225]], "relaxed_in": "r²SCAN+rVV10", "starting_structure": "a guess, made by putting other elements into another crystal's structure, with its cell estimated from like compounds, by learned potentials and a fit to DFT's volumes"}, "values": {"plasma_frequency_eV": 1.06, "rms_fermi_velocity_1e5_m_per_s": 1.96, "resistivity_times_mean_free_path_1e-16_ohm_m2": 93.9, "lowest_plasma_frequency_eV": 0.38, "highest_plasma_frequency_eV": 1.74, "resistivity_times_mean_free_path_along_best_axis_1e-16_ohm_m2": 36.9, "resistivity_times_mean_free_path_along_worst_axis_1e-16_ohm_m2": 498, "spin_polarisation_of_current_percent": 100}, "ground_state": {"method": "r²SCAN+rVV10", "program": "dft", "energy_above_hull_meV_per_atom": 18, "magnetic_order": "ferromagnetic", "kind_of_order_is_decided_in_this_method": false}, "notes_on_the_results": {"notes": ["The plasma frequency is 1.74 eV along b, 0.48 at 20° from a and 0.38 at 20° from the normal to the ab plane, with a root mean square of 1.06.", "The resistivity times λ is 36.9 × 10⁻¹⁶ Ω m² along b, 356 at 9° from [10−1] and 498 at 10° from [101], with a harmonic mean of 93.9.", "The mean plasma frequency is 1.06 eV for the majority spin and 0.00 eV for the minority spin, which add in squares. In these sums the two spins have 0.36 and 0.00 states per eV and atom. With one relaxation time, the current's spin polarisation is 100%, in favour of the majority spin.", "Its free electrons move almost only along one direction. Such a metal often opens a gap by a Peierls distortion, which needs a larger cell or less symmetry than the relaxation allows.", "The remaining notes are on the crystal's structure and ground state.", "The magnetic order is undecided, since the lowest states are too close to rank with confidence."]}, "run_times": {"this_property": ["r²SCAN+rVV10 single point with band energies, 5 runs (14 atoms, 216 k-points, spin-polarised): from 64 s (bands at 52 k-points) to 7.4 min (bands at 360 k-points) on 16 vCPUs, summing to 21 min.", "BoltzTraP2, band interpolation and Boltzmann transport, 3 runs (14 atoms, 6 bands): from 3 s (52 irreducible k-points) to 5 s (131 irreducible k-points) on 4 vCPUs, summing to 12 s.", "Together these used 5.7 vCPU-hours."]}}